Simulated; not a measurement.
{"formula": "C11H12N2O3S", "space_group": "P-1", "property": "orbital make-up of the electronic states", "method": {"name": "r²SCAN+rVV10, with Löwdin's projections of the states", "program": "our DFT code", "known_error": "In our tests on 61 crystals, our DFT code and VASP agreed within 0.05 eV on a centre and 1 point on a share nine times in ten, but another choice of orbitals often changes a share by 10 to 60% of itself, and typically moves a centre by 0.1 eV, or by 0.3 for an early metal's d and 0.7 for a metal's p."}, "notes": ["Our DFT code projects the states on free atoms' orbitals, made orthogonal by Löwdin's method, and our own script averages over energy, so counts and shares are approximate.", "A shell's centre is the mean energy of the middle 80% of its filled states, over all its element's atoms, and its marks are the means around their 10% and 90% points. Its count includes its share of the bonds, so a formally empty shell has one too.", "Energies are from the valence-band top, and states are counted down to −12 eV. A shell may have gaps between its marks, so its centre is a mean and needn't be a level. Weight in a distant band can pull a mark far out, and the centre too.", "The shares of the highest filled and the lowest empty state are means over any states that are degenerate with them. Those within 0.3 eV can differ, since a flatter band nearby can outweigh that state.", "The rest of the states lies in shells that aren't named, such as most elements' outer s, or in no orbital, as between the atoms.", "The remaining notes are on the crystal's structure and ground state.", "In a crystal of molecules, the gap in r²SCAN+rVV10 was typically 35 to 45% narrower than by G₀W₀ in our tests."], "caution": "Some of these results are doubtful; see the notes after them.", "values": {"filled_shells": {"C 2p": {"electrons_per_atom": 2.6, "centre_eV": -5.79, "lower_mark_eV": -9.6, "upper_mark_eV": -1.8}, "H 1s": {"electrons_per_atom": 0.6, "centre_eV": -6.24, "lower_mark_eV": -9.9, "upper_mark_eV": -3.2}, "O 2p": {"electrons_per_atom": 4.3, "centre_eV": -4.66, "lower_mark_eV": -8.3, "upper_mark_eV": -1.5}, "N 2p": {"electrons_per_atom": 3.8, "centre_eV": -5.64, "lower_mark_eV": -10.7, "upper_mark_eV": -1.9}, "S 3p": {"electrons_per_atom": 3.9, "centre_eV": -3.66, "lower_mark_eV": -7.6, "upper_mark_eV": -1.4}}, "shares_within_0.3_eV_of_the_valence_band_top_percent": {"C 2p": 60, "O 2p": 33, "H 1s": 4, "S 3p": 1, "the rest": 1}, "shares_within_0.3_eV_of_the_conduction_band_bottom_percent": {"C 2p": 56, "N 2p": 14, "O 2p": 13, "S 3p": 7, "H 1s": 3, "the rest": 7}, "shares_of_the_highest_filled_state_percent": {"C 2p": 66, "O 2p": 27, "H 1s": 4, "S 3p": 1, "the rest": 1}, "shares_of_the_lowest_empty_state_percent": {"C 2p": 55, "N 2p": 12, "O 2p": 12, "S 3p": 8, "H 1s": 4, "the rest": 8}}, "structure": {"cell": {"a": 6.784, "b": 8.139, "c": 10.279, "alpha": 101, "beta": 101.89, "gamma": 100.49}, "sites": [["C", "2i", -0.0092, 0.3732, 0.1342], ["C", "2i", 0.0625, 0.0724, 0.8288], ["C", "2i", 0.1627, 0.565, 0.3498], ["C", "2i", 0.1884, 0.4306, 0.4122], ["C", "2i", 0.2023, 0.8837, 0.3666], ["C", "2i", 0.2377, 0.7353, 0.4273], ["C", "2i", 0.2592, 0.8897, 0.2296], ["C", "2i", 0.2872, 0.4635, 0.5507], ["C", "2i", 0.335, 0.7665, 0.5651], ["C", "2i", 0.361, 0.6318, 0.6277], ["C", "2i", 0.4696, 0.5431, 0.8329], ["H", "2i", 0.0802, 0.6169, 0.9681], ["H", "2i", 0.1254, 0.6996, 0.826], ["H", "2i", 0.1172, 0.3074, 0.1304], ["H", "2i", 0.1324, 0.2983, 0.3543], ["H", "2i", 0.213, 0.0183, 0.9995], ["H", "2i", 0.2951, 1.003, 0.439], ["H", "2i", 0.3083, 0.3567, 0.5961], ["H", "2i", 0.3141, 0.468, 0.8239], ["H", "2i", 0.3637, 0.0603, 0.8795], ["H", "2i", 0.3884, 0.8974, 0.6266], ["H", "2i", 0.4396, 0.5436, 0.2067], ["H", "2i", 0.4563, 0.3934, 0.0604], ["O", "2i", 0.0663, 0.545, 0.2157], ["O", "2i", 0.4285, 0.8692, 0.2141], ["O", "2i", 0.4606, 0.6783, 0.7635], ["N", "2i", 0.1142, 0.9272, 0.1348], ["N", "2i", 0.2294, 0.0531, 0.9102], ["S", "2i", 0.0666, 0.0984, 0.6642]], "relaxed_in": "r²SCAN+rVV10", "starting_structure": "a measured one from the Crystallography Open Database"}, "ground_state": {"method": "r²SCAN+rVV10", "program": "our DFT code", "energy_above_hull_meV_per_atom": 222, "magnetic_order": "none"}, "notes_on_the_results": {"notes": ["What a shell has below the lowest energy that is counted, as in the 2s bands of N, O and F, is left out, so its count can be short. That limit may run through a band here, so the marks and centres of N 2p may depend on it.", "The remaining notes are on the crystal's structure and ground state.", "Its volume ends 5% smaller than in the measured structure from which it began. The calculation leaves out thermal and zero-point expansion."]}, "run_times": {"this_property": ["Our DFT code, r²SCAN+rVV10 single point with density of states (58 atoms, 48 k-points, 378-point k-mesh for the density of states): 2.4 min on 16 vCPUs (AMD EPYC)."]}}